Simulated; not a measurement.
{"formula": "TlAg3TiTe4", "space_group": "P-43m", "property": "orbital make-up of the electronic states", "method": {"name": "r²SCAN+rVV10, with Löwdin's projections of the states", "program": "our DFT code", "known_error": "In our tests on 61 crystals, our DFT code and VASP agreed within 0.05 eV on a centre and 1 point on a share nine times in ten, but another choice of orbitals often changes a share by 10 to 60% of itself, and typically moves a centre by 0.1 eV, or by 0.3 for an early metal's d and 0.7 for a metal's p."}, "notes": ["Our DFT code projects the states on free atoms' orbitals, made orthogonal by Löwdin's method, and our own script averages over energy, so counts and shares are approximate.", "A shell's centre is the mean energy of the middle 80% of its filled states, over all its element's atoms, and its marks are the means around their 10% and 90% points. Its count includes its share of the bonds, so a formally empty shell has one too.", "The shares of the highest filled and the lowest empty state are means over any states that are degenerate with them. Those within 0.3 eV can differ, since a flatter band nearby can outweigh that state.", "The rest of the states lies in shells that aren't named, such as most elements' outer s, or in no orbital, as between the atoms. Most metals' empty p shells aren't projected on, so their neighbours' counts and shares take in part of that weight.", "These states are calculated without spin–orbit coupling, which would split Te 5p and Tl 6p.", "The remaining notes are on the crystal's structure and ground state.", "r²SCAN+rVV10 puts Cu's and Ag's filled d levels too high, so such a compound's gap is typically 0.6 to 1.1 eV too narrow, and can close.", "With spin–orbit coupling a gap in r²SCAN+rVV10 is usually too narrow, so it needn't be nearer the real one than the gap without."], "structure": {"cell": {"a": 6.672}, "sites": [["Tl", "1a", 0, 0, 0], ["Ag", "3c", 0, 0.5, 0.5], ["Ti", "1b", 0.5, 0.5, 0.5], ["Te", "4e", 0.2726, 0.2726, 0.2726]], "relaxed_in": "r²SCAN+rVV10", "starting_structure": "a calculated one from the Open Quantum Materials Database"}, "values": {"filled_shells": {"Tl 6s": {"electrons_per_atom": 1.9, "centre_eV": -4.87, "lower_mark_eV": -6.8, "upper_mark_eV": -0.8}, "Tl 6p": {"electrons_per_atom": 1.1, "centre_eV": null, "lower_mark_eV": null, "upper_mark_eV": -1.4}, "Ag 4d": {"electrons_per_atom": 9.9, "centre_eV": -3.94, "lower_mark_eV": -4.6, "upper_mark_eV": -2.4}, "Ti 3d": {"electrons_per_atom": 2.9, "centre_eV": -1.79, "lower_mark_eV": -5.0, "upper_mark_eV": -0.6}, "Te 5s": {"electrons_per_atom": 1.8, "centre_eV": -11.05, "lower_mark_eV": -11.6, "upper_mark_eV": -8.4}, "Te 5p": {"electrons_per_atom": 4.6, "centre_eV": -2.44, "lower_mark_eV": -4.7, "upper_mark_eV": -0.6}}, "shares_within_0.3_eV_of_the_valence_band_top_percent": {"Te 5p": 77, "Ag 4d": 17, "Ti 3d": 1, "Tl 6p": 1, "the rest": 3}, "shares_within_0.3_eV_of_the_conduction_band_bottom_percent": {"Ti 3d": 71, "Te 5p": 10, "Tl 6p": 9, "Te 5s": 2, "Ag 4d": 2, "the rest": 5}, "shares_of_the_highest_filled_state_percent": {"Te 5p": 79, "Ag 4d": 18, "the rest": 2}, "shares_of_the_lowest_empty_state_percent": {"Ti 3d": 67, "Tl 6p": 13, "Te 5p": 7, "Te 5s": 4, "Ag 4d": 2, "the rest": 7}}, "ground_state": {"method": "r²SCAN+rVV10", "program": "our DFT code", "energy_above_hull_meV_per_atom": 85, "magnetic_order": "none"}, "notes_on_the_results": {"notes": ["Part of Tl 6p lies far down, among the s bands, which pull its lower mark down to −11.1 eV, and can pull its centre too, which comes out at −4.13 eV, so neither is given as a value.", "Energies are from the valence-band top, and states are counted down to −12 eV, or −17 for Tl 6s, Tl 6p, Ti 3d, Te 5s and Te 5p. A shell may have gaps between its marks, so its centre is a mean and needn't be a level. Weight in a distant band can pull a mark far out, and the centre too."]}, "run_times": {"this_property": ["Our DFT code, r²SCAN+rVV10 single point with density of states (9 atoms, 4×4×4 k-mesh, 9×9×9 k-mesh for the density of states): 23 s on 16 vCPUs (Intel Xeon)."]}}